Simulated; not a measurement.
{"formula": "MgNiCu4Zn2", "space_group": "P4/mmm", "property": "Bader charges", "method": {"name": "r²SCAN, with Bader's analysis of the density", "program": "our DFT code", "known_error": "In our tests on over 100 crystals, our DFT code's and VASP's mean charges of an element differed by 0.01 e in the median, and by about 0.3 e at most, in perchlorates, where our DFT code's match a calculation with all the electrons."}, "notes": ["Sites are numbered by element in the order of the structure's list, and are given only where an element's atoms differ by 0.05 e or more.", "A Bader charge is not an oxidation state: in a salt it's usually smaller, and in an alloy it also counts how the atoms share the space.", "Our own script averages the atoms' charges, and gives any maximum of the density on a bond between two like atoms of a non-metal or metalloid to those atoms.", "Electrons between the atoms, as in an electride, count as an atom's unless the density has a maximum there."], "caution": "The crystal's structure or ground state is in some doubt; see the notes after the results.", "structure": {"cell": {"a": 3.802, "c": 6.924}, "sites": [["Mg", "1a", 0, 0, 0], ["Ni", "1d", 0.5, 0.5, 0.5], ["Cu", "4i", 0, 0.5, 0.2641], ["Zn", "1b", 0, 0, 0.5], ["Zn", "1c", 0.5, 0.5, 0]], "relaxed_in": "r²SCAN", "starting_structure": "a calculated one from the Open Quantum Materials Database"}, "values": {"mean_charges_e": {"Mg": 1.58, "Ni": -0.14, "Cu": -0.34, "Zn": -0.05}, "charges_of_unlike_sites_e": {"Zn1": 0.23, "Zn2": -0.32}, "mean_basin_volumes_Å3": {"Mg": 5.2, "Ni": 12.2, "Cu": 13.9, "Zn": 13.6}}, "ground_state": {"method": "r²SCAN", "program": "our DFT code", "energy_above_hull_meV_per_atom": 84, "magnetic_order": "none"}, "notes_on_the_results": {"notes": ["The remaining notes are on the crystal's structure and ground state.", "The crystal's relaxation moved far from the starting structure."]}, "run_times": {"this_property": ["Our DFT code, r²SCAN single point with Bader charges (8 atoms, 810 k-points): 18 s on 4 vCPUs (AMD EPYC)."]}}